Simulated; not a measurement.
{"formula": "Ag5AuSn2", "space_group": "Pbam", "property": "Bader charges", "method": {"name": "r²SCAN, with Bader's analysis of the density", "program": "our DFT code", "known_error": "In our tests on over 100 crystals, our DFT code's and VASP's mean charges of an element differed by 0.01 e in the median, and by about 0.3 e at most, in perchlorates, where our DFT code's match a calculation with all the electrons."}, "notes": ["A Bader charge is not an oxidation state: in a salt it's usually smaller, and in an alloy it also counts how the atoms share the space.", "Our own script averages the atoms' charges, and gives any maximum of the density on a bond between two like atoms of a non-metal or metalloid to those atoms.", "Electrons between the atoms, as in an electride, count as an atom's unless the density has a maximum there.", "The values leave out spin–orbit coupling.", "The remaining notes are on the crystal's structure and ground state.", "r²SCAN puts grey tin, the reference for Sn, about 0.1 eV per atom too far below white tin, the metal (against the real difference in Mehl et al., arXiv:2010.07168). So a metal's formation energy can be about 0.1 eV too high for each Sn atom, as our fit to measured intermetallics also finds, with a wide scatter. That changes its energy above the hull only where elemental Sn is a competing phase."], "structure": {"cell": {"a": 6.013, "b": 12.034, "c": 4.172}, "sites": [["Ag", "2a", 0, 0, 0], ["Ag", "4g", 0.0141, 0.2512, 0], ["Ag", "4h", 0.2337, 0.872, 0.5], ["Au", "2c", 0, 0.5, 0], ["Sn", "4h", 0.2371, 0.6219, 0.5]], "relaxed_in": "r²SCAN", "starting_structure": "a calculated one from the Alexandria database"}, "values": {"mean_charges_e": {"Ag": -0.03, "Au": -0.57, "Sn": 0.37}, "mean_basin_volumes_Å3": {"Ag": 17.9, "Au": 21.4, "Sn": 20.0}}, "ground_state": {"method": "r²SCAN", "program": "our DFT code", "energy_above_hull_meV_per_atom": 56, "magnetic_order": "none"}, "run_times": {"this_property": ["Our DFT code, r²SCAN single point with Bader charges (16 atoms, 288 k-points): 35 s on 16 vCPUs (Intel Xeon)."]}}